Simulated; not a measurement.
{"formula": "K3Bi3SnO8", "space_group": "R-3m", "property": "spin–orbit splittings at the band edges", "method": {"name": "r²SCAN with spin–orbit coupling", "program": "dft", "known_error": "In our tests on 11 semiconductors with no atom heavier than tellurium, r²SCAN's split-off energies were typically 5% under the measured ones (in Carrier and Wei, arXiv:cond-mat/0403409), while its gaps are usually too narrow, and its spin splittings have had only one test against measurement (Sakano et al., arXiv:1205.3005)."}, "notes": ["The bands, and so the gap, were made self-consistent with spin–orbit coupling, with no atom moved.", "The crystal has an inversion, which with time reversal keeps every level twofold, so no band's spins are split.", "Coordinates of k are in the reciprocal axes of the conventional cell.", "The remaining notes are on the crystal's structure and ground state.", "The gap in r²SCAN is typically 20 to 30% too narrow, by our tests.", "With spin–orbit coupling a gap in r²SCAN is usually too narrow, so it needn't be nearer the real one than the gap without."], "values": {"r²SCAN_gap_without_the_coupling_eV": 1.65, "r²SCAN_gap_with_the_coupling_eV": 1.36, "valence_top_at": "zone-boundary point k = (0.5, 0, 0.5)", "conduction_bottom_at": "zone-boundary point k = (0, 0, 1.5)", "valence_spin_splitting_meV": 0, "valence_spin_splitting_coefficient_α_eV_Å": 0, "conduction_spin_splitting_meV": 0, "conduction_spin_splitting_coefficient_α_eV_Å": 0}, "structure": {"cell": {"a": 7, "c": 18.871}, "sites": [["K", "9d", 0.5, 0, 0.5], ["Bi", "9e", 0.5, 0, 0], ["Sn", "3a", 0, 0, 0], ["O", "6c", 0, 0, 0.266], ["O", "18h", 0.1472, 0.8528, 0.0599]], "relaxed_in": "r²SCAN", "starting_structure": "a calculated one from the Alexandria database"}, "ground_state": {"method": "r²SCAN", "program": "dft", "energy_above_hull_meV_per_atom": 103, "magnetic_order": "none"}, "notes_on_the_results": {"notes": ["Without the coupling, neither edge is a threefold level that lies clear of the other bands, so no split-off energy is given."]}, "run_times": {"this_property": ["r²SCAN+SOC single point with band energies (15 atoms, 50 k-points, with a search for the band edges over many further k-points): 10 s on 16 vCPUs (Intel Xeon)."]}}